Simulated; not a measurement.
{"formula": "Rb3SrPu2O9", "space_group": "Cm", "property": "electric field gradients and quadrupole couplings", "method": {"name": "r²SCAN+U (U = 1 eV on Pu)", "program": "dft", "known_error": "In our tests on 74 crystals, none a known magnet or with a U, 83 quadrupole couplings lay typically 10% from the measured ones, but small ones can be far off, and in four salts with nearly degenerate d orbitals Fe's Mössbauer splittings were mostly 1.6 to 3 times too large."}, "notes": ["The gradients are for atoms at rest. Vzz is the tensor's principal value of largest size. A coupling is the size of eQVzz/h, for the isotope's tabulated quadrupole moment Q (Stone, IAEA, INDC(NDS)-0833, 2021). A site's number counts its element's sites in the structure's order.", "Spin–orbit coupling is left out, which can move the gradients at and beside Pu. In our tests it moved some heavy elements' by next to nothing, and Bi's in Bi₂Se₃ by over half.", "The gradients are those of the magnetic state, whose order, uneven filling of the orbitals or slight distortion can give a site a gradient or an asymmetry that the structure's symmetry forbids. Where it makes a site's atoms differ, the largest is given. An NQR line leaves out the hyperfine field of that order, which would split it.", "The remaining notes are on the crystal's structure and ground state.", "With spin–orbit coupling a gap in r²SCAN+U is usually too narrow, so it needn't be nearer the real one than the gap without.", "r²SCAN+U can choose the wrong magnetic order, or give one to a crystal that really has none.", "With a U, an order of the f orbitals can distort a crystal far more than it really does."], "caution": "Some of these results are doubtful; see the notes after them.", "values": {"sites": {"Rb1": {"Vzz_1e21_V_per_m2": 0.63, "asymmetry": 0.06, "Vzz_axis": "at 69° to its shortest bond (to O)", "isotope": "87Rb", "quadrupole_coupling_size_MHz": 2.02, "highest_NQR_line_MHz": 1.01}, "Rb2": {"Vzz_1e21_V_per_m2": -0.89, "asymmetry": 0.11, "Vzz_axis": "at 84° to its shortest bond (to O)", "isotope": "87Rb", "quadrupole_coupling_size_MHz": 2.87, "highest_NQR_line_MHz": 1.44}, "Rb3": {"Vzz_1e21_V_per_m2": 0.59, "asymmetry": 0.54, "Vzz_axis": "at 29° to its shortest bond (to O)", "isotope": "87Rb", "quadrupole_coupling_size_MHz": 1.91, "highest_NQR_line_MHz": 1.0}, "Sr": {"Vzz_1e21_V_per_m2": -1.91, "asymmetry": 0.12, "isotope": "87Sr", "quadrupole_coupling_size_MHz": 14.1, "highest_NQR_line_MHz": 2.35}, "Pu1": {"Vzz_1e21_V_per_m2": null}, "Pu2": {"Vzz_1e21_V_per_m2": null}, "O1": {"Vzz_1e21_V_per_m2": 7.27, "asymmetry": 0.07, "isotope": "17O", "quadrupole_coupling_size_MHz": 4.5, "highest_NQR_line_MHz": 1.35}, "O2": {"Vzz_1e21_V_per_m2": -2.18, "asymmetry": 0.86, "isotope": "17O", "quadrupole_coupling_size_MHz": 1.35, "highest_NQR_line_MHz": 0.365}, "O3": {"Vzz_1e21_V_per_m2": 5.46, "asymmetry": 0.04, "isotope": "17O", "quadrupole_coupling_size_MHz": 3.38, "highest_NQR_line_MHz": 1.01}, "O4": {"Vzz_1e21_V_per_m2": 4.42, "asymmetry": 0.16, "isotope": "17O", "quadrupole_coupling_size_MHz": 2.73, "highest_NQR_line_MHz": 0.816}, "O5": {"Vzz_1e21_V_per_m2": 4.02, "asymmetry": 0.86, "isotope": "17O", "quadrupole_coupling_size_MHz": 2.49, "highest_NQR_line_MHz": 0.674}, "O6": {"Vzz_1e21_V_per_m2": 7.57, "asymmetry": 0.15, "isotope": "17O", "quadrupole_coupling_size_MHz": 4.69, "highest_NQR_line_MHz": 1.4}}}, "structure": {"cell": {"a": 10.759, "b": 6.157, "c": 7.616, "beta": 90.03}, "sites": [["Rb", "2a", 0, 0, 0], ["Rb", "2a", 0.3322, 0, 0.6797], ["Rb", "2a", 0.6648, 0, 0.3378], ["Sr", "2a", 0.6653, 0, 0.8403], ["Pu", "2a", 0.3345, 0, 0.18], ["Pu", "2a", 0.998, 0, 0.4958], ["O", "2a", 0.1476, 0, 0.3434], ["O", "2a", 0.487, 0, 0.0334], ["O", "2a", 0.8536, 0, 0.6443], ["O", "4b", 0.0741, 0.2244, 0.6437], ["O", "4b", 0.258, 0.2227, 0.0316], ["O", "4b", 0.4134, 0.2502, 0.3431]], "relaxed_in": "r²SCAN+U (U = 1 eV on Pu)", "starting_structure": "a calculated one from the Alexandria database"}, "ground_state": {"method": "r²SCAN+U", "program": "dft", "energy_above_hull_meV_per_atom": 46, "magnetic_order": "ferrimagnetic"}, "notes_on_the_results": {"notes": ["In 10²¹ V/m², Vzz comes out as −15.4 (asymmetry 0.95) at Pu1 and +21.4 (asymmetry 0.79) at Pu2. That isn't given as a value, since the f shell may be partly filled, and this calculation can't be relied on for which of its orbitals are filled.", "Where the asymmetry is near 1, Vzz's sign and axis say little.", "The remaining notes are on the crystal's structure and ground state.", "The crystal's relaxation began in space group P-3m1 with 15 atoms in the primitive cell, and didn't keep that symmetry.", "The ground state's moments on plutonium are the spins alone, without the orbital moments that spin–orbit coupling brings. The real moments on plutonium, and their order, may be quite different, or they may vanish.", "The electrons with a U may settle in several states, and this is the lowest that a search found in this cell."]}, "run_times": {"this_property": ["r²SCAN+U single point with electric field gradients (15 atoms, 144 k-points, spin-polarised): 48 s on 16 vCPUs (Intel Xeon)."]}}